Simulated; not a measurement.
{"formula": "Hf2Mn12P7", "space_group": "P-6", "property": "magnetic moments under pressure", "method": {"name": "r²SCAN, from cells of slightly less and more volume with the shape and atoms relaxed, at 0 K", "program": "dft", "known_error": "In our tests of r²SCAN on three strongly magnetic metals, the net moment's fall with pressure was within 12% of the measured one in two of them, but three times too small in YFe₂, and in 29 crystals whose d ln m/d ln V was 1 or more, another meta-GGA found no magnetic order in half, and typically differed by a factor of two in the rest."}, "notes": ["r²SCAN can give V, Cr or Mn moments that are too large, or that the real metal lacks, and may then make it far too soft. In one test, on ten metals in which a third or more of the atoms were of those elements and had at least 1 μB, three bulk moduli were 24 to 43% below the measured ones, and the rest within 18%.", "The values leave out spin–orbit coupling.", "The remaining notes are on the crystal's structure and ground state.", "r²SCAN can give a metal moments that are too large, or that the real one lacks, and can choose the wrong order.", "r²SCAN's large moments on Mn made several metals' volumes over 5% too large in our tests."], "caution": "The crystal's structure or ground state is in some doubt; see the notes after the results.", "structure": {"cell": {"a": 9.4, "c": 3.524}, "sites": [["Hf", "1a", 0, 0, 0], ["Hf", "1d", "1/3", "2/3", 0.5], ["Mn", "3j", 0.0982, 0.3831, 0], ["Mn", "3j", 0.3855, 0.2197, 0], ["Mn", "3k", 0.0552, 0.7673, 0.5], ["Mn", "3k", 0.5325, 0.1071, 0.5], ["P", "1e", "2/3", "1/3", 0], ["P", "3j", 0.0895, 0.6217, 0], ["P", "3k", 0.2421, 0.0445, 0.5]], "relaxed_in": "r²SCAN", "starting_structure": "a calculated one from the Alexandria database"}, "values": {"log_moment_slope_with_log_volume": 2.26, "hydrostatic_bulk_modulus_GPa": 104}, "ground_state": {"method": "r²SCAN", "program": "dft", "energy_above_hull_meV_per_atom": 13, "magnetic_order": "antiferromagnetic", "kind_of_order_is_decided_in_this_method": false}, "notes_on_the_results": {"notes": ["With 2% less and more volume (steps of 0.02 in ln V), and the shape and atoms relaxed, in the same magnetic order, the pressure changes by +2.29 and −1.87 GPa, which is a bulk modulus of 104 GPa. Each 1% of volume changes a by 0.32% and c by 0.37%.", "The integral of the spin density's size, which is 1.65 μB per atom, changes by −4.35% when squeezed and by +4.67% when stretched, so d ln m/d ln V is 2.26.", "The remaining notes are on the crystal's structure and ground state.", "The crystal lies 13 meV per atom above another structure of this formula, one from Alexandria in space group P-6, which starts out like this one and relaxes to a lower minimum.", "The magnetic order is undecided, since the lowest states are too close to rank with confidence.", "A non-collinear magnetic order, of which none was calculated, is likely to be lower.", "In its magnetic order, a distortion strains the crystal by up to 0.3% and shifts atoms by up to 0.10 Å, which is averaged out in the structure that is given."]}, "run_times": {"this_property": ["r²SCAN relaxation in a fixed cell, 9 runs (42 atoms, 168 k-points, spin-polarised): from 7.7 min (4 steps) to 12 min (5 steps) on 16 vCPUs (Intel Xeon), summing to 86 min."]}}